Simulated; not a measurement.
{"formula": "La2O3", "space_group": "Ia-3", "property": "a dopant's or impurity's charge states, levels and formation energy", "of": {"defect": "As on O's site"}, "series": ["Guests on O's site in La2O3 (Ia-3)", "As on O's site in different crystals"], "results": {"r²SCAN": {"method": {"name": "r²SCAN supercell at one k-point, searched from several starting structures in PBEsol, with more supplied afterwards, corrected for its size, and set against HSE06's band edges, with the energies of the states that are stable or nearly so from a larger supercell of 160 atoms", "program": "VASP 6.6.1 for the supercells and the alignment of the band edges, and our DFT code for the host's permittivities, gap in HSE06 and competing phases, with our own scripts for the search, the relaxations and the size correction", "known_error": "As it's run here, 23 levels of single acceptors were 0.20 eV from measured ones on average, or 48% of their mean depth, and mostly too deep. It gave no value for 1 more, which may be the harder ones. The tests of the method as it's run here weren't blind: the calculation, and our rules for which values count, were refined after results on those cases had been seen, though nothing was fitted to them. With earlier builds and no larger supercell, a blind test missed our pass mark on 15 acceptors, whose depths were 0.20 eV from measured ones on average (75% of the mean depth), and mostly too large. Formation energies were checked only for 8 interstitial 3d metals in Si, and were 0.43 eV (16%) from measured ones on average, and mostly too low.", "formation_energies": "They are VASP's, all lowered by 0.12 eV, which is our DFT code's difference from it on single points at a charge of +1, each with its own elements. That is because VASP's PAW files here are lighter. At a charge of +7 the shifted energy still lies about 0.17 eV above our DFT code's."}, "values": {"host_band_gap_in_HSE06_eV": 4.92, "stable_charges": [7, 5, 3, 1, -1], "transition_levels": [{"charges": "+7/+5", "above_valence_band_eV": 0.62, "below_conduction_band_eV": 4.3}, {"charges": "+5/+3", "above_valence_band_eV": 1.95, "below_conduction_band_eV": 2.98}, {"charges": "+3/+1", "above_valence_band_eV": 2.1, "below_conduction_band_eV": 2.82}, {"charges": "+1/-1", "above_valence_band_eV": 3.12}], "formation_energy_with_fermi_level_at_valence_band_top_eV": {"+7": -9.69, "+5": -8.45, "+4": -5.99, "+3": -4.55, "+2": -2.05, "+1": -0.35, "0": 2.95, "-1": 5.88}, "formation_energy_with_fermi_level_in_mid_gap_eV": 2.12, "growth_for_these_energies": {"favours_the_defect": "most", "chemical_potentials_from_elements_at_0_K_eV": {"As": -0.58, "O": -4.07}, "in_equilibrium_with": ["solid LaAs from the Materials Project", "solid La₄As₃O₄ (structure by analogy)"]}, "capture_of_a_carrier": {"charge_before": -1, "captures": "hole", "zero_phonon_line_eV": 2.93, "relaxation_energy_eV": 0.93, "mean_phonon_energy_meV": 40, "huang_rhys_factor": 23.4, "classical_barrier_to_nonradiative_capture_eV": 1.07, "emission_peak_if_radiative_eV": 2.0, "emission_width_at_300_K_eV": 0.56}}, "bader_charges": {"method": "Bader's partition of r²SCAN's density in our DFT code, on VASP's structures and spins, in units of e. They are usually much smaller than formal charges.", "by_the_cell's_charge": {"+7": {"guest": 2.69, "atom_that_it_replaces": -1.4, "nearest_neighbours": [{"element": "O", "count": 4, "mean_charge": -1.29, "in_the_perfect_crystal": -1.4}]}, "+5": {"guest": 1.62, "atom_that_it_replaces": -1.4, "nearest_neighbours": [{"element": "O", "count": 3, "mean_charge": -1.31, "in_the_perfect_crystal": -1.4}]}, "+3": {"guest": 0.47, "atom_that_it_replaces": -1.4, "nearest_neighbours": [{"element": "O", "count": 2, "mean_charge": -1.29, "in_the_perfect_crystal": -1.4}]}, "+1": {"guest": -0.62, "atom_that_it_replaces": -1.4, "nearest_neighbours": [{"element": "O", "count": 1, "mean_charge": -1.28, "in_the_perfect_crystal": -1.4}]}, "−1": {"guest": -1.56, "atom_that_it_replaces": -1.4, "nearest_neighbours": [{"element": "La", "count": 4, "mean_charge": 1.98, "in_the_perfect_crystal": 2.1}, {"element": "O", "count": 3, "mean_charge": -1.38, "in_the_perfect_crystal": -1.4}]}}}, "second_code": {"method": "Our DFT code repeated the stable states in r²SCAN as single points on VASP's structures and spins, with its own PAW files and its own energies of the elements. It then searched each for a lower electronic state, with the spin free and the atoms held. The structures, the band edges, any change in a larger supercell and any hydrogen-like estimate are taken from the first calculation, so those aren't checked.", "levels_above_valence_band": {"(+7/+5)": {"VASP_eV": 0.62, "dft_eV": 0.66, "difference_as_percent_of_the_gap": 0.9}, "(+5/+3)": {"VASP_eV": 1.95, "dft_eV": 1.97, "difference_as_percent_of_the_gap": 0.5}, "(+3/+1)": {"VASP_eV": 2.1, "dft_eV": 2.12, "difference_as_percent_of_the_gap": 0.3}, "(+1/−1)": {"VASP_eV": 3.12, "dft_eV": 3.11, "difference_as_percent_of_the_gap": 0.0}}, "formation_energy_from_the_elements_in_mid_gap": {"VASP_eV": 5.73, "dft_eV": 5.61, "difference_as_percent": -2.1}, "search_by_charge": {"+7": "It found no state more than 0.05 eV lower.", "+5": "It found no state more than 0.05 eV lower.", "+3": "It found no state more than 0.05 eV lower.", "+1": "It found no state more than 0.05 eV lower.", "−1": "It found no state more than 0.05 eV lower."}}, "g0w0": {"method": "Our DFT code ran G₀W₀ from r²SCAN, without spin–orbit coupling, on the host's own cell, with a k-mesh of 2×2×2, and on the defect's closed shells, with the supercell's 80 sites and one k-point. A closed shell's quasiparticle gives the level with the atoms held, and our own code corrects that for the cell's size, taking its charge as a point. VASP's energy of the relaxation that follows is added where an electron leaves, and subtracted where one arrives. A level that takes several electrons at once is the mean of its steps. These levels weren't converged in the cell's size or checked against measurements, and a d or f level can depend strongly on the functional from which G₀W₀ starts.", "host's_gap_eV": 5.26, "levels": {"(+5/+3)": {"r²SCAN's_level_as_percent_of_HSE06's_gap": 40, "G₀W₀'s_level_above_its_valence_band_eV": 2.11, "as_percent_of_its_gap": 40, "steps": [{"from_charge": 5, "to_charge": 4, "G₀W₀'s_level_with_the_atoms_held_eV": 3.78, "change_in_a_larger_supercell_eV": -0.12}, {"from_charge": 3, "to_charge": 4, "G₀W₀'s_level_with_the_atoms_held_eV": 0.74, "change_in_a_larger_supercell_eV": -0.11}]}, "(+3/+1)": {"r²SCAN's_level_as_percent_of_HSE06's_gap": 43, "G₀W₀'s_level_above_its_valence_band_eV": 2.31, "as_percent_of_its_gap": 44, "steps": [{"from_charge": 3, "to_charge": 2, "G₀W₀'s_level_with_the_atoms_held_eV": 4.28, "change_in_a_larger_supercell_eV": -0.02}, {"from_charge": 1, "to_charge": 2, "G₀W₀'s_level_with_the_atoms_held_eV": 1.14, "r²SCAN's_relaxation_energy_eV": 0.79, "change_in_a_larger_supercell_eV": -0.07}]}, "(+1/−1)": {"r²SCAN's_level_as_percent_of_HSE06's_gap": 63, "G₀W₀'s_level_above_its_valence_band_eV": 3.4, "as_percent_of_its_gap": 65, "steps": [{"from_charge": 1, "to_charge": 0, "G₀W₀'s_level_with_the_atoms_held_eV": 4.92, "r²SCAN's_relaxation_energy_eV": 1.27, "change_in_a_larger_supercell_eV": -0.01}, {"from_charge": -1, "to_charge": 0, "G₀W₀'s_level_with_the_atoms_held_eV": 2.23, "r²SCAN's_relaxation_energy_eV": 0.93, "change_in_a_larger_supercell_eV": 0.01}]}}}}, "HSE06": {"method": {"name": "HSE06 supercell at one k-point, with the atoms relaxed from where r²SCAN left them after a search in PBEsol, and from the structures that were supplied afterwards, and corrected for its size, with r²SCAN's changes of energy in a larger supercell of 160 atoms", "program": "Our DFT code, after the semilocal runs in VASP 6.6.1, with our own scripts for the search, the relaxations and the size correction", "known_error": "As it's run here, 22 levels of single acceptors were 0.12 eV from measured ones on average, or 29% of their mean depth. It gave no value for 2 more, which may be the harder ones. The tests of the method as it's run here weren't blind: the calculation, and our rules for which values count, were refined after results on those cases had been seen, though nothing was fitted to them."}, "values": {"host_band_gap_eV": 4.94, "stable_charges": [7, 5, 3, 1, -1], "transition_levels": [{"charges": "+7/+5", "above_valence_band_eV": 0.77, "below_conduction_band_eV": 4.17}, {"charges": "+5/+3", "above_valence_band_eV": 2.1, "below_conduction_band_eV": 2.85}, {"charges": "+3/+1", "above_valence_band_eV": 2.21, "below_conduction_band_eV": 2.74}, {"charges": "+1/-1", "above_valence_band_eV": 3.21}]}}, "DD-RSH-CAM": {"method": {"name": "DD-RSH-CAM supercell at one k-point, with the atoms relaxed from where r²SCAN left them after a search in PBEsol, and from the structures that were supplied afterwards, and corrected for its size, with r²SCAN's changes of energy in a larger supercell of 160 atoms", "program": "Our DFT code, after the semilocal runs in VASP 6.6.1, with our own scripts for the search, the relaxations and the size correction", "known_error": "As it's run here, 20 levels of single acceptors were 0.53 eV from measured ones on average, or 122% of their mean depth, and mostly too deep. We count that as a miss. It gave no value for 4 more, which may be the harder ones. The tests of the method as it's run here weren't blind: the calculation, and our rules for which values count, were refined after results on those cases had been seen, though nothing was fitted to them."}, "values": {"host_band_gap_eV": 6.22, "stable_charges": [7, 5, 3, 1, -1], "transition_levels": [{"charges": "+7/+5", "above_valence_band_eV": 1.88, "below_conduction_band_eV": 4.34}, {"charges": "+5/+3", "above_valence_band_eV": 3.14, "below_conduction_band_eV": 3.07}, {"charges": "+3/+1", "above_valence_band_eV": 3.15, "below_conduction_band_eV": 3.06}, {"charges": "+1/-1", "above_valence_band_eV": 4.14, "below_conduction_band_eV": 2.08}]}}}, "formation_energy_from_the_elements_in_mid_gap": {"about": "The guest comes from its element at 0 K, and any atom that it replaces returns to its own, so no compound limits their chemical potentials. The Fermi level is in the middle of HSE06's gap, and each method has its own lowest charge there. The elements have r²SCAN's structures and magnetic orders in each method, but for weak moments and moves worth under 0.05 eV, and any change that r²SCAN found in a larger supercell is added in each, unless the notes on HSE06 say otherwise. Unless it's noted otherwise, the r²SCAN and rev-vdW-DF2 values are VASP's, shifted by our DFT code's difference from it on single points in r²SCAN. The HSE06 value comes from the same code and supercells as its levels, with no dispersion forces. The rev-vdW-DF2 value comes from single points in VASP on r²SCAN's structures and spins, at each charge within 0.5 eV of the lowest in r²SCAN. HSE06's and rev-vdW-DF2's formation energies haven't been checked against measurements.", "r²SCAN": {"program": "VASP, shifted towards our DFT code", "charge": 1, "energy_eV": 5.61}, "HSE06": {"program": "our DFT code", "charge": 1, "energy_eV": 5.38, "by_charge_with_fermi_level_at_valence_band_top_eV": {"+7": -7.25, "+5": -5.71, "+3": -1.51, "+1": 2.91, "−1": 9.33}}, "rev-vdW-DF2": {"program": "VASP, shifted towards our DFT code", "charge": 1, "energy_eV": 5.68}, "agreement": {"on_the_sign": "they agree", "spread_eV": 0.3, "spread_as_percent_of_the_mean_size": 5}}, "explaining_quantities": {"about": "These are for the first supercell, and the charges that came out stable, except those whose energy is only an estimate. Each functional relaxes from the last one's structure, and stops once it's predicted to gain under 8 meV more (16 in r²SCAN, after its first step), so distances may be a few hundredths of an Å off its own minimum, or still the last one's. One k-point can split bonds that should be equal, by as much as 6% for a soft centre in a narrow gap, and so a splitting of that size doesn't show a real distortion. A guest's move off its site may be false too. Orbitals are Kohn–Sham ones at the supercell's one k-point, which misses the band edges, and count from that functional's own valence-band top with no correction for the cell's charge, so they aren't transition levels. The nearest atoms needn't all be bonded.", "host_band_edges_on_r²SCAN's_structure_with_the_mean_potentials_aligned": {"r²SCAN": {"valence_band_top_eV": 0.0, "conduction_band_bottom_eV": 3.9}, "HSE06": {"valence_band_top_eV": -0.68, "conduction_band_bottom_eV": 4.25}}, "host_static_permittivity_in_r²SCAN_principal_values": [17.3, 17.3, 17.3], "r²SCAN": {"moments_and_shares": "within VASP's atomic spheres", "nearest_atoms_of_the_replaced_atom_Å": {"La": [2.42, 2.42, 2.45, 2.5]}, "by_charge": {"+7": {"nearest_atoms_Å": {"O": [1.74, 1.74]}, "guest_off_its_site_Å": 2.38, "largest_move_of_a_host_atom_Å": 2.69, "the_cell's_moment_μB": 0, "highest_filled_orbital": {"eV": -0.11, "percent_on_the_guest": 0}, "lowest_empty_orbital": {"eV": 3.13, "percent_on_the_guest": 15}}, "+5": {"nearest_atoms_Å": {"O": [1.78, 1.78, 2.84]}, "guest_off_its_site_Å": 2.47, "largest_move_of_a_host_atom_Å": 0.94, "the_cell's_moment_μB": 0, "highest_filled_orbital": {"eV": -0.1, "percent_on_the_guest": 1}, "lowest_empty_orbital": {"eV": 3.28, "percent_on_the_guest": 5}}, "+3": {"nearest_atoms_Å": {"O": [2.85, 2.86]}, "guest_off_its_site_Å": 2.41, "largest_move_of_a_host_atom_Å": 0.39, "the_cell's_moment_μB": 0, "highest_filled_orbital": {"eV": 1.11, "percent_on_the_guest": 38}, "lowest_empty_orbital": {"eV": 3.46, "percent_on_the_guest": 4}}, "+1": {"nearest_atoms_Å": {"O": [1.92], "La": [2.83, 3.02, 3.05]}, "largest_move_of_a_host_atom_Å": 0.46, "the_cell's_moment_μB": 0, "highest_filled_orbital": {"eV": 1.12, "percent_on_the_guest": 44}, "lowest_empty_orbital": {"eV": 3.58, "percent_on_the_guest": 22}}, "-1": {"nearest_atoms_Å": {"La": [2.74, 2.76, 2.78, 3.27], "O": [2.99, 3.24, 3.33]}, "guest_off_its_site_Å": 0.88, "largest_move_of_a_host_atom_Å": 0.44, "the_cell's_moment_μB": 0, "highest_filled_orbital": {"eV": 1.78, "percent_on_the_guest": 44}, "lowest_empty_orbital": {"eV": 4.11, "percent_on_the_guest": 1}}}}, "HSE06": {"moments_and_shares": "Hirshfeld's and Voronoi's, in our DFT code", "nearest_atoms_of_the_replaced_atom_Å": {"La": [2.42, 2.43, 2.45, 2.5]}, "by_charge": {"+7": {"nearest_atoms_Å": {"O": [1.69, 1.69, 1.69]}, "guest_off_its_site_Å": 2.51, "largest_move_of_a_host_atom_Å": 2.66, "the_cell's_moment_μB": 0, "highest_filled_orbital": {"eV": -0.08, "percent_on_the_guest": 0}, "lowest_empty_orbital": {"eV": 4.08, "percent_on_the_guest": 3}}, "+5": {"nearest_atoms_Å": {"O": [1.76, 1.76, 2.84]}, "guest_off_its_site_Å": 2.47, "largest_move_of_a_host_atom_Å": 0.97, "the_cell's_moment_μB": 0, "highest_filled_orbital": {"eV": -0.04, "percent_on_the_guest": 7}, "lowest_empty_orbital": {"eV": 4.37, "percent_on_the_guest": 5}}, "+3": {"nearest_atoms_Å": {"O": [2.86, 2.87]}, "guest_off_its_site_Å": 2.42, "largest_move_of_a_host_atom_Å": 0.39, "the_cell's_moment_μB": 0, "highest_filled_orbital": {"eV": 1.48, "percent_on_the_guest": 46}, "lowest_empty_orbital": {"eV": 4.47, "percent_on_the_guest": 4}}, "+1": {"nearest_atoms_Å": {"O": [1.91], "La": [2.83, 3.02, 3.06]}, "guest_off_its_site_Å": 1.71, "largest_move_of_a_host_atom_Å": 0.45, "the_cell's_moment_μB": 0, "highest_filled_orbital": {"eV": 1.43, "percent_on_the_guest": 54}, "lowest_empty_orbital": {"eV": 4.63, "percent_on_the_guest": 27}}, "-1": {"nearest_atoms_Å": {"La": [2.74, 2.75, 2.79, 3.29], "O": [2.97, 3.23, 3.31]}, "largest_move_of_a_host_atom_Å": 0.44, "the_cell's_moment_μB": 0, "highest_filled_orbital": {"eV": 2.17, "percent_on_the_guest": 53}, "lowest_empty_orbital": {"eV": 5.15, "percent_on_the_guest": 1}}}}, "DD-RSH-CAM": {"moments_and_shares": "Hirshfeld's and Voronoi's, in our DFT code", "nearest_atoms_of_the_replaced_atom_Å": {"La": [2.41, 2.43, 2.45, 2.49]}, "by_charge": {"+7": {"nearest_atoms_Å": {"O": [1.67, 1.67, 1.67]}, "guest_off_its_site_Å": 2.52, "largest_move_of_a_host_atom_Å": 2.65, "the_cell's_moment_μB": 0, "highest_filled_orbital": {"eV": -0.07, "percent_on_the_guest": 0}, "lowest_empty_orbital": {"eV": 5.36, "percent_on_the_guest": 2}}, "+5": {"nearest_atoms_Å": {"O": [1.74, 2.85]}, "guest_off_its_site_Å": 2.47, "largest_move_of_a_host_atom_Å": 1.01, "the_cell's_moment_μB": 0, "highest_filled_orbital": {"eV": 0.07, "percent_on_the_guest": 16}, "lowest_empty_orbital": {"eV": 5.66, "percent_on_the_guest": 4}}, "+3": {"nearest_atoms_Å": {"O": [2.88, 2.88]}, "guest_off_its_site_Å": 2.43, "largest_move_of_a_host_atom_Å": 0.39, "the_cell's_moment_μB": 0, "highest_filled_orbital": {"eV": 1.9, "percent_on_the_guest": 49}, "lowest_empty_orbital": {"eV": 5.75, "percent_on_the_guest": 4}}, "+1": {"nearest_atoms_Å": {"O": [1.88], "La": [2.82, 3.04, 3.06]}, "guest_off_its_site_Å": 1.72, "largest_move_of_a_host_atom_Å": 0.45, "the_cell's_moment_μB": 0, "highest_filled_orbital": {"eV": 1.83, "percent_on_the_guest": 56}, "lowest_empty_orbital": {"eV": 6.0, "percent_on_the_guest": 24}}, "-1": {"nearest_atoms_Å": {"La": [2.73, 2.76, 2.81, 3.31], "O": [2.97, 3.25, 3.31]}, "guest_off_its_site_Å": 0.9, "largest_move_of_a_host_atom_Å": 0.43, "the_cell's_moment_μB": 0, "highest_filled_orbital": {"eV": 2.58, "percent_on_the_guest": 55}, "lowest_empty_orbital": {"eV": 6.44, "percent_on_the_guest": 1}}}}}, "structure": {"host": {"relaxed_in": "r²SCAN", "relaxed_by": "our DFT code", "cell": {"a": 11.379}, "sites": [["La", "8a", 0, 0, 0], ["La", "24d", 0.2789, 0, 0.25], ["O", "48e", 0.102, 0.1393, 0.6285]], "starting_structure": "a calculated one from the Materials Project"}, "defect_in_r²SCAN": {"supercell_vectors_Å": [[0.0, 0.0, -11.379], [0.0, 11.379, 0.0], [11.379, 0.0, 0.0]], "the_16_nearest_atoms_from_the_guest_by_charge_Å": {"+7": [["O", -1.31, -0.77, -0.84], ["O", 0.88, -0.86, 1.23], ["O", 0.92, 1.27, -0.75], ["O", -1.0, 1.01, 1.06], ["O", 1.17, -1.27, -1.34], ["La", 3.04, -0.28, -0.34], ["La", -0.1, -3.08, -0.15], ["La", -0.09, 0.04, -3.1], ["La", -0.15, 3.33, 0.36], ["La", -0.16, 0.18, 3.36], ["La", -3.44, 0.19, 0.19], ["O", 4.11, -1.04, 1.45], ["O", -1.68, 1.54, -3.87], ["O", -1.24, -4.03, 1.59], ["O", 4.15, 1.41, -1.17], ["O", -1.72, -4.01, -1.47]], "+5": [["O", 0.73, -1.17, 1.11], ["O", -1.09, 0.86, 1.11], ["O", -1.1, -1.06, -0.92], ["O", 1.89, 1.45, 1.56], ["O", 1.86, -1.49, -1.56], ["La", 3.01, -0.09, 0.08], ["La", 0.36, -0.25, -3.07], ["La", 0.34, 3.05, 0.46], ["La", -3.22, -0.09, 0.09], ["La", 0.3, -3.2, -0.28], ["La", 0.35, 0.07, 3.21], ["O", -0.77, 3.99, -1.34], ["O", -1.23, 1.29, -3.91], ["O", -3.93, 1.38, -1.62], ["O", -1.23, -1.45, 4.1], ["O", -0.82, -4.24, 1.47]], "+3": [["O", -1.13, 0.96, 1.13], ["O", -1.14, -1.06, -1.03], ["O", 1.88, -1.54, -1.5], ["O", 1.9, 1.31, 1.69], ["La", 2.99, -0.31, 0.28], ["La", 0.38, -0.29, -3.0], ["La", 0.36, 2.98, 0.55], ["La", 0.43, -3.06, -0.06], ["La", 0.44, -0.25, 3.05], ["O", 1.75, -2.01, 1.69], ["La", -3.16, -0.14, 0.15], ["O", -0.74, 3.98, -1.23], ["O", -1.2, 1.25, -3.89], ["O", -3.89, 1.33, -1.56], ["O", -3.78, -1.63, 1.88], ["La", -2.56, -2.68, -2.7]], "+1": [["O", -1.19, 1.27, 0.8], ["La", -0.16, 0.16, 2.82], ["La", -0.25, -2.86, -0.94], ["La", 2.89, -0.07, -0.96], ["O", 1.36, -1.56, -2.26], ["La", -0.01, 2.95, -0.85], ["La", -2.97, 0.35, -0.85], ["O", 1.7, 1.59, -2.16], ["O", -1.9, -1.39, -2.16], ["La", -0.11, 0.1, -3.3], ["O", -1.55, 1.8, -2.39], ["O", -1.62, -1.62, 3.39], ["O", 1.37, 1.87, 3.4], ["O", 1.51, -1.29, 3.69], ["La", 2.44, -2.79, 2.07], ["O", -1.59, -3.93, 0.74]], "-1": [["La", -0.86, 0.8, 2.47], ["La", 2.39, 0.42, -1.31], ["La", -0.7, -2.37, -1.28], ["O", -2.06, 2.08, 0.61], ["O", 0.81, -1.15, -2.92], ["La", 1.77, -2.14, 1.74], ["O", 1.05, 2.07, -2.39], ["O", -2.38, -0.86, -2.35], ["La", -0.61, 3.28, -0.92], ["La", -0.68, 0.59, -3.54], ["O", 0.84, -0.7, 3.49], ["La", -3.42, 0.9, -0.96], ["O", 3.52, -1.05, 0.45], ["O", 0.9, -3.65, 0.08], ["O", -2.24, -1.07, 3.15], ["O", 3.48, 2.02, 0.05]]}}}, "notes": {"on all the methods": ["Charges from +7 to −1 were calculated, in a supercell of 80 atoms whose images lie 11.4 Å apart. There, at one mean-value k-point, away from Γ, VASP relaxed 164 defect structures with PBEsol, and then, with r²SCAN, the best at each charge that the defect held. A relaxation stops, often at its first step in the second functional, once it is predicted to gain under 4 meV more in the first or 8 meV in the second (16 after its first step), and that gain is counted. One that runs out of steps may have up to 50 meV left. The size correction (after Kumagai and Oba) uses a static permittivity of 17.3. Of the structures in PBEsol, 68 began from random distortions, at charges of +7, +5, +3, +2, +1, 0 and −1, and ten of these came to no usable end. Where PBEsol left other forms near the best there, the lowest few were relaxed in r²SCAN too. Last, 23 in PBEsol began from the best structure of a nearby charge. That stage found no clearly lower state that is counted. Since the first supercell's size can decide between close structures, two more of them, at a charge of +7, were relaxed in r²SCAN in a larger one too. No clearly lower state came of that. After all that, one more structure was supplied, since other runs of ours suggested a lower state or a further stable charge. At +7 there was one that we had relaxed from HSE06's structure in a first pass. That one was relaxed in r²SCAN in the first supercell and, if it was sound there, in the larger one, which decides. At +7 it gave no clearly lower state that is counted in r²SCAN.", "At a charge of +3, +5 and +7 it has moved so far that it is really an interstitial beside a vacancy.", "Only the nearest neighbours are listed, so longer bonds may be left out.", "Every value leaves out spin–orbit coupling, which in r²SCAN hardly changes the host's gap.", "The host was relaxed with its symmetry kept. On a coarser k-mesh that both codes took, VASP's gap with the supercell's PAW files differs from our DFT code's in HSE06 by +0.018 eV (+0.4%), and in DD-RSH-CAM by −0.001 eV (+0.0%).", "DD-RSH-CAM's share of exact exchange comes from the electronic permittivity in r²SCAN, and wasn't made self-consistent. Fitted to the screening in the random-phase approximation on r²SCAN's bands, its inverse range is 1.35 Å⁻¹.", "The search can still miss a lower structure. In 91 settled defects of a random sample, twelve further random starting structures at each charge that they held lowered the least energy at some Fermi level by over 0.1 eV in 11, in r²SCAN's first supercell. The median of those falls was 0.4 eV (17% of the gap), and the largest 1.9 eV. Counting unstable charges too, 27 of 424 states fell by over 0.1 eV. This record's values include no such further random structures.", "To scale any error here, 0.1 eV is 2% of this crystal's gap in HSE06. The tests and other runs of ours that the methods' notes cite mostly used earlier builds of the programs."], "on r²SCAN": ["Aligned by the mean electrostatic potential, HSE06's valence-band top lies 0.67 eV below r²SCAN's, and its conduction-band bottom 0.35 eV above r²SCAN's, whose gap is 3.90 eV with the supercell's settings. Unless it is said below, a deep level stays put while those edges move, so its depth changes by that edge's shift.", "With r²SCAN, VASP also relaxed the states that are stable or nearly so in a larger supercell, of 160 atoms whose images lie 16.1 Å apart, and corrected them likewise. That changed their energies by +0.48 eV at +7, +0.57 eV at +6, +0.29 eV at +5, +0.17 eV at +4, +0.06 eV at +3, +0.04 eV at +2, −0.03 eV at +1, −0.04 eV at 0 and −0.04 eV at −1. The results include those changes, while the structures and the relaxation that follows a capture are the first cell's. Any other charge takes the change of the nearest one that was repeated. Counting from the valence-band top, the first cell alone gave (+7/+5) at 0.71 eV; (+5/+3) at 2.07 eV; (+3/+1) at 2.15 eV; (+1/−1) at 3.12 eV. A still larger cell might move (+5/+3) by up to as much again, either way.", "The level (+7/+5) takes more than one electron at once (negative U), and there the charge +6 lies 1.10 eV higher. The level (+5/+3) takes more than one electron at once (negative U), and there the charge +4 lies 0.51 eV higher. The level (+3/+1) takes more than one electron at once (negative U), and there the charge +2 lies 0.40 eV higher. The level (+1/−1) takes more than one electron at once (negative U), and there the charge 0 lies 0.18 eV higher.", "At a charge of −1, it has 4 La at 2.74 to 3.27 Å and 3 O at 2.99 to 3.33 Å, where O had 4 La at 2.42 to 2.50 Å and 1 O at 3.09 Å, and lies 0.9 Å off the site. At a charge of +1, it has 1 O at 1.92 Å, where O had 4 La at 2.42 to 2.50 Å (of which 4 La are now 2.83 to 4.24 Å away), and lies 1.7 Å off the site. At a charge of +5, it has 3 O at 1.78 Å, where O had 4 La at 2.42 to 2.50 Å (of which 4 La are now 3.01 to 5.11 Å away), and lies 2.5 Å off the site, and one O atom has moved 0.9 Å off its site.", "At a charge of −1 the defect can capture a hole from the valence-band top, which frees 2.93 eV. The atoms then move, by 5.2 amu^½ Å in mass-weighted distance, and give 0.93 eV to phonons, so the emission peaks at 2.00 eV. Of that relaxation, 0.31 eV is the correction for the cell's size, mostly for the ions' polarisation beyond it. The motion and its forces are only those within the cell. By the forces that set off that motion, the phonons' mean energy is 40 meV, and so the Huang–Rhys factor is 23. That makes the band 0.45 eV wide at half its height in the cold, and 0.56 eV at 300 K. The two states' parabolas cross 1.1 eV up, which is the classical barrier to capture without light. Any error in HSE06's gap passes into these energies. This capture is at the level (0/−1), 2.93 eV above the valence-band top and 1.99 eV below the conduction-band bottom. That isn't among the levels above, since the state at a charge of 0 misses being stable by 0.18 eV where it comes nearest. In that state, with one unpaired electron and 71% of the atoms' spin on one As and one O, it has 1 O at 2.46 Å and 3 La at 2.77 to 2.90 Å, where O had 4 La at 2.42 to 2.50 Å (of which 1 La is now 3.79 Å away), and lies 1.3 Å off the site. Stiff modes rule the phonons' mean energy, so the Huang–Rhys factor is a lower bound. The hole is taken from its band's edge, though by this method it first traps itself in this crystal, by 0.36 eV, which would lower the zero-phonon line by as much. In our tests of an earlier version of this method in GaN, emission peaks were 0.15 to 0.9 eV too low, or 4 to 26% of its gap.", "Much of the conduction-band bottom lies on La, whose 4f levels r²SCAN misplaces, so the defect's levels are less sure than usual. At a charge of +7 the correction for the cell's size is 4.8 eV. It takes the charge as a point, and hasn't been tested here at so high a charge, so what rests on that state is less sure than usual.", "With the Fermi level at the valence-band top, the formation energy is −7.96 eV at a charge of +6. By these runs that charge is never stable.", "O₂ is taken as no richer than at 1000 K and 1 bar, and all else is at 0 K. With the Fermi level less than 1.69 eV above the valence-band top its energy is below zero, so it would form until it had pushed the Fermi level back.", "The size correction reaches 4.8 eV in the first supercell, so the energy at a charge of +7, +5 and +4 is less sure. The level (+7/+5) lies inside r²SCAN's own valence band, and would leave the gap if it moved with that edge to HSE06's. HSE06 often makes so wide a gap too narrow, by a few tenths of an eV or, in the widest, by over 2 eV, so levels may lie further from one edge or both than is given, and one just inside the true gap may be missed. The edges' error also passes into the formation energies of charged states, and of those with a shallow or localised carrier.", "The chemical potentials rest on energies at 0 K in r²SCAN, by our DFT code, of the elements, the host and any competing phases, each relaxed within its symmetry and searched for lower magnetic states in small cells. Those phases were picked from lists of known and predicted crystals by earlier calculations and learned potentials' estimates, so one may have been missed. Unmeasured cells that seem to be only the host with a little of the guest weren't counted.", "The potentials depend on a compound of which our lists have no measured structure. If it isn't really so stable, the defect would usually cost less."], "on HSE06": ["Our DFT code then relaxed the perfect cell and ten of the defect's structures in HSE06, on the same lattice. The perfect cell's atoms moved by up to 0.01 Å, which gained 0.01 eV, and the defect's structures were given the same moves beforehand. The valence-band top and the gap of 4.94 eV are HSE06's by our DFT code for the crystal's own cell, whose atoms were relaxed likewise, but on a k-mesh and with its symmetry kept. That widened the gap by 0.02 eV.", "At each structure's end our DFT code searched for a lower electronic state, with the net spin free. The atoms were held in that search, so it can miss a state that is lower only once they have moved. For the states that count it found none more than 0.03 eV lower.", "Last, this hybrid relaxed the defect straight from each supplied structure. At +7 that gave no clearly lower state that is counted.", "With r²SCAN, VASP also relaxed the states that are stable or nearly so in a larger supercell, of 160 atoms whose images lie 16.1 Å apart, and corrected them likewise. That changed their energies by +0.48 eV at +7, +0.57 eV at +6, +0.29 eV at +5, +0.17 eV at +4, +0.06 eV at +3, +0.04 eV at +2, −0.03 eV at +1, −0.04 eV at 0 and −0.04 eV at −1. HSE06 wasn't run in that cell, and its energies at those charges are given the same changes. A still larger cell might move a level by up to as much again, either way. Any other charge takes the change of the nearest one that was repeated. But the hybrid's state takes +0.75 eV at +7 instead, which is r²SCAN's change for another of its structures or spins.", "As the Fermi level rises through the gap, the defect's charge goes from +7 to +5, then +3, then +1, then −1. (+7/+5) lies 0.77 eV above the valence-band top and 4.17 eV below the conduction-band bottom. It takes more than one electron at once (negative U), and there the charge +6 lies 1.18 eV higher. (+5/+3) lies 2.10 eV above the valence-band top and 2.85 eV below the conduction-band bottom. It takes more than one electron at once (negative U), and there the charge +4 lies 0.64 eV higher. (+3/+1) lies 2.21 eV above the valence-band top and 2.74 eV below the conduction-band bottom. It takes more than one electron at once (negative U), and there the charge 0 lies 0.25 eV higher.", "Counting from the valence-band top, the study from r²SCAN's energies, in HSE06's gap of 4.92 eV on r²SCAN's structure, has (+7/+5) at 0.62 eV; (+5/+3) at 1.95 eV; (+3/+1) at 2.10 eV; (+1/−1) at 3.12 eV.", "At a charge of −1, it has 4 La at 2.74 to 3.29 Å and 3 O at 2.97 to 3.31 Å, where O had 4 La at 2.42 to 2.50 Å and 1 O at 3.09 Å, and lies 0.9 Å off the site. At a charge of +1, it has 1 O at 1.91 Å, where O had 4 La at 2.42 to 2.50 Å (of which 4 La are now 2.83 to 4.28 Å away), and lies 1.7 Å off the site. At a charge of +5, it has 3 O at 1.76 Å, where O had 4 La at 2.42 to 2.50 Å (of which 4 La are now 3.02 to 5.13 Å away), and lies 2.5 Å off the site, and one O atom has moved 1.0 Å off its site. At a charge of +7, it has 4 O at 1.69 Å, where O had 4 La at 2.42 to 2.50 Å (of which 4 La are now 3.18 to 5.12 Å away), and lies 2.5 Å off the site, and one O atom has moved 2.7 Å towards the defect's site.", "The defect's own relaxation in HSE06 gained 0.47 eV at +7, 0.05 eV at +6, 0.04 eV at +5, 0.04 eV at +4, 0.04 eV at +3, 0.03 eV at +2, 0.02 eV at +1, 0.01 eV at 0 and 0.02 eV at −1.", "The following capture's numbers are only for information, and aren't settled, since one of its two states isn't counted as stable. At a charge of −1 the defect can capture a hole from the valence-band top, which frees 2.96 eV. The atoms then move, by 5.2 amu^½ Å in mass-weighted distance, and give 0.97 eV to phonons, so the emission peaks at 1.99 eV. Of that relaxation, 0.32 eV is the correction for the cell's size, mostly for the ions' polarisation beyond it. The motion and its forces are only those within the cell. By the forces that set off that motion, the phonons' mean energy is 41 meV, and so the Huang–Rhys factor is 24. That makes the band 0.47 eV wide at half its height in the cold, and 0.58 eV at 300 K. The two states' parabolas cross 1.0 eV up, which is the classical barrier to capture without light. Any error in HSE06's gap passes into these energies. This capture is at the level (0/−1), 2.96 eV above the valence-band top and 1.98 eV below the conduction-band bottom. That isn't among the levels above, since the state at a charge of 0 misses being stable by 0.25 eV where it comes nearest. In that state, with one unpaired electron and 63% of the atoms' spin on one As and one O, it has 1 O at 2.44 Å and 3 La at 2.77 to 2.90 Å, where O had 4 La at 2.42 to 2.50 Å (of which 1 La is now 3.84 Å away), and lies 1.4 Å off the site.", "Much of the conduction-band bottom lies on La, whose 4f levels r²SCAN misplaces, so the defect's levels are less sure than usual. At a charge of +7 the correction for the cell's size is 4.1 eV. It takes the charge as a point, and hasn't been tested here at so high a charge, so what rests on that state is less sure than usual.", "HSE06 often makes so wide a gap too narrow, by a few tenths of an eV or, in the widest, by over 2 eV, so levels may lie further from one edge or both than is given, and one just inside the true gap may be missed."], "on DD-RSH-CAM": ["Our DFT code then relaxed the perfect cell and ten of the defect's structures in DD-RSH-CAM, on the same lattice. The perfect cell's atoms moved by up to 0.01 Å, which gained 0.02 eV, and the defect's structures were given the same moves beforehand. The valence-band top and the gap of 6.22 eV are DD-RSH-CAM's by our DFT code for the crystal's own cell, whose atoms were relaxed likewise, but on a k-mesh and with its symmetry kept. That widened the gap by 0.03 eV. DD-RSH-CAM's share of exact exchange falls from 100% at short range to 25% at long range, which is the inverse of the crystal's electronic permittivity, and is half way between at 0.4 Å.", "At each structure's end our DFT code searched for a lower electronic state, with the net spin free. The atoms were held in that search, so it can miss a state that is lower only once they have moved. For the states that count it found none more than 0.03 eV lower.", "Last, this hybrid relaxed the defect straight from each supplied structure. At +7 that gave no clearly lower state that is counted.", "With r²SCAN, VASP also relaxed the states that are stable or nearly so in a larger supercell, of 160 atoms whose images lie 16.1 Å apart, and corrected them likewise. That changed their energies by +0.48 eV at +7, +0.57 eV at +6, +0.29 eV at +5, +0.17 eV at +4, +0.06 eV at +3, +0.04 eV at +2, −0.03 eV at +1, −0.04 eV at 0 and −0.04 eV at −1. DD-RSH-CAM wasn't run in that cell, and its energies at those charges are given the same changes. A still larger cell might move a level by up to as much again, either way. Any other charge takes the change of the nearest one that was repeated. But the hybrid's state takes +0.75 eV at +7 instead, which is r²SCAN's change for another of its structures or spins.", "As the Fermi level rises through the gap, the defect's charge goes from +7 to +5, then +3, then +1, then −1. (+7/+5) lies 1.88 eV above the valence-band top and 4.34 eV below the conduction-band bottom. It takes more than one electron at once (negative U), and there the charge +6 lies 1.25 eV higher. (+5/+3) lies 3.14 eV above the valence-band top and 3.07 eV below the conduction-band bottom. It takes more than one electron at once (negative U), and there the charge +4 lies 0.78 eV higher. (+3/+1) lies 3.15 eV above the valence-band top and 3.06 eV below the conduction-band bottom. It takes more than one electron at once (negative U), and there the charge +2 lies 0.58 eV higher. (+1/−1) lies 4.14 eV above the valence-band top and 2.08 eV below the conduction-band bottom. It takes more than one electron at once (negative U), and there the charge 0 lies 0.27 eV higher.", "Counting from the valence-band top, the study from r²SCAN's energies, in HSE06's gap of 4.9 eV, has (+7/+5) at 0.62 eV; (+5/+3) at 1.95 eV; (+3/+1) at 2.10 eV; (+1/−1) at 3.12 eV.", "At a charge of −1, it has 4 La at 2.73 to 3.31 Å and 3 O at 2.97 to 3.31 Å, where O had 4 La at 2.41 to 2.49 Å and 1 O at 3.09 Å, and lies 0.9 Å off the site. At a charge of +1, it has 1 O at 1.88 Å, where O had 4 La at 2.41 to 2.49 Å (of which 4 La are now 2.82 to 4.29 Å away), and lies 1.7 Å off the site. At a charge of +7, it has 4 O at 1.67 Å, where O had 4 La at 2.41 to 2.49 Å (of which 4 La are now 3.18 to 5.16 Å away), and lies 2.5 Å off the site, and one O atom has moved 2.6 Å towards the defect's site.", "The defect's own relaxation in DD-RSH-CAM gained 0.71 eV at +7, 0.19 eV at +6, 0.15 eV at +5, 0.13 eV at +4, 0.11 eV at +3, 0.07 eV at +2, 0.05 eV at +1, 0.03 eV at 0 and 0.04 eV at −1.", "The following capture's numbers are only for information, and aren't settled, since one of its two states isn't counted as stable. At a charge of −1 the defect can capture a hole from the valence-band top, which frees 3.87 eV. The atoms then move, by 5.3 amu^½ Å in mass-weighted distance, and give 1.03 eV to phonons, so the emission peaks at 2.83 eV. Of that relaxation, 0.33 eV is the correction for the cell's size, mostly for the ions' polarisation beyond it. The motion and its forces are only those within the cell. By the forces that set off that motion, the phonons' mean energy is 42 meV, and so the Huang–Rhys factor is 25. That makes the band 0.49 eV wide at half its height in the cold, and 0.60 eV at 300 K. The two states' parabolas cross 1.9 eV up, which is the classical barrier to capture without light. Any error in DD-RSH-CAM's gap passes into these energies. This capture is at the level (0/−1), 3.87 eV above the valence-band top and 2.35 eV below the conduction-band bottom. That isn't among the levels above, since the state at a charge of 0 misses being stable by 0.27 eV where it comes nearest. In that state, with one unpaired electron and 67% of the atoms' spin on one As and one O, it has 1 O at 2.42 Å and 3 La at 2.77 to 2.92 Å, where O had 4 La at 2.41 to 2.49 Å (of which 1 La is now 3.87 Å away), and lies 1.4 Å off the site.", "Much of the conduction-band bottom lies on La, whose 4f levels r²SCAN misplaces, so the defect's levels are less sure than usual. At a charge of +7 the correction for the cell's size is 4.2 eV. It takes the charge as a point, and hasn't been tested here at so high a charge, so what rests on that state is less sure than usual.", "In our tests on oxides of Zn, Cd or main-group metals, DD-RSH-CAM's gap was usually wider than the measured one, in nine of them by 0.7 eV on average. So this gap may be too wide, and levels may lie nearer one edge or both than is given."]}, "run_times": ["HSE06 single point, with a search for lower states, in our DFT code (80 atoms): 20 s on one H100.", "HSE06 relaxation, with a search for lower states, in our DFT code (80 atoms): 20 s on one H100.", "HSE06 band edges of the host in our DFT code (40 atoms): 65 s on 16 vCPUs (Intel Xeon).", "HSE06 relaxation of the host's own cell in our DFT code (40 atoms): 213 s on 8 vCPUs (Intel Xeon).", "HSE06 band edges of the host in our DFT code (40 atoms): 107 s on 8 vCPUs (AMD EPYC).", "HSE06 relaxation, with a search for lower states, in our DFT code, 10 runs (80 atoms): 957 to 5,847 s each on 8 vCPUs (AMD EPYC, Intel Xeon).", "DD-RSH-CAM single point, with a search for lower states, in our DFT code, 2 runs (80 atoms): 868 to 1,225 s each on 8 vCPUs (AMD EPYC).", "DD-RSH-CAM relaxation, with a search for lower states, in our DFT code, 12 runs (80 atoms): 792 to 12,890 s each on 8 vCPUs (AMD EPYC, Intel Xeon).", "DD-RSH-CAM band edges of the host in our DFT code (40 atoms): 56 s on 16 vCPUs (AMD EPYC).", "DD-RSH-CAM relaxation of the host's own cell in our DFT code (40 atoms): 200 s on 8 vCPUs (AMD EPYC).", "DD-RSH-CAM band edges of the host in our DFT code (40 atoms): 292 s on 8 vCPUs (Intel Xeon).", "HSE06 single point, with a search for lower states, in our DFT code (80 atoms): 950 s on 8 vCPUs (Intel Xeon).", "HSE06 single point of a reference in our DFT code, 2 runs (2 atoms): 10 to 57 s each on 8 vCPUs (AMD EPYC).", "r²SCAN single point, with a search for lower states, in our DFT code, 6 runs (80 atoms): 74 to 129 s each on 8 vCPUs (AMD EPYC).", "r²SCAN single point of a reference in our DFT code, 2 runs (2 atoms): 6 to 9 s each on 8 vCPUs (AMD EPYC).", "G₀W₀ of the host in our DFT code (40 atoms): 53 s on 16 vCPUs (AMD EPYC).", "G₀W₀ of a doped supercell in our DFT code, 4 runs (80 atoms): 184 to 201 s each on 16 vCPUs (AMD EPYC)."]}